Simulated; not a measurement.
{"formula": "C10H10CoN4O4", "space_group": "P2_1/c", "property": "relaxed structure and formation energy", "method": {"name": "r²SCAN+rVV10", "program": "dft", "known_error": "On molecular and organic crystals with hydrogen in our tests, none with a Hubbard U, it put 14 formation energies 0.1 eV per atom below their measured enthalpies, and made volumes 5% too small, on average. Its competing phases and elements may have used one too. Put on one zero, their energies agreed within 0.13 meV per atom in nine of ten, but about one magnetic run in fifty ended in another state."}, "notes": ["The hull is built from a list of measured and predicted phases of these elements, in the same method. Most of those were relaxed by a learned potential and then loosely by DFT, which in a few left the potential's cell as it was.", "In our tests the cohesive energies of 22 transition metals missed by 0.4 eV per atom on average, and a compound carries its elements' errors in proportion.", "The formation energy leaves out zero-point energy, which matters with so much hydrogen.", "An organic compound can lie far above the hull and still keep, since its bonds change only over high barriers.", "The groups are judged by their atoms' distances, and leave out bonds to metals.", "A label such as C1 counts that element's sites, in the structure's order.", "The formation energy is relative to ferromagnetic fcc Co (lower in r²SCAN+rVV10 than its usual form), graphite, O₂ molecules, N₂ molecules and H₂ molecules.", "Our list of phases has no other structure of this formula, so none was compared.", "Without a U, the gap in r²SCAN+rVV10 of a compound with moments on an open d shell can be several times too narrow.", "r²SCAN+rVV10 can choose the wrong magnetic order, or give one to a crystal that really has none."], "caution": "Some of these results are doubtful; see the notes after them.", "structure": {"cell": {"a": 8.166, "b": 4.998, "c": 14.157, "beta": 122.14}, "sites": [["Co", "2a", 0, 0, 0], ["C", "4e", 0.0749, 0.0131, 0.6481], ["C", "4e", 0.2067, 0.1508, 0.7606], ["C", "4e", 0.388, 0.2331, 0.556], ["C", "4e", 0.4183, 0.7144, 0.3901], ["C", "4e", 0.4369, 0.6, 0.6476], ["O", "4e", 0.046, 0.6641, 0.9289], ["O", "4e", 0.0868, 0.7359, 0.1421], ["N", "4e", 0.2984, 0.0687, 0.0799], ["N", "4e", 0.3899, 0.0188, 0.8324], ["H", "4e", 0.1269, 0.1562, 0.803], ["H", "4e", 0.2328, 0.1442, 0.246], ["H", "4e", 0.2995, 0.688, 0.8885], ["H", "4e", 0.3051, 0.0672, 0.504], ["H", "4e", 0.4179, 0.7801, 0.6824]], "relaxed_in": "r²SCAN+rVV10", "before_relaxation": {"source": "a measured one from the Crystallography Open Database", "space_group": "P2_1/c", "cell": {"a": 8.305, "b": 5.035, "c": 14.709, "beta": 123.08}, "sites": [["Co", "2a", 0, 0, 0], ["C", "4e", 0.0738, 0.0125, 0.6462], ["C", "4e", 0.2037, 0.145, 0.7576], ["C", "4e", 0.3914, 0.2346, 0.5559], ["C", "4e", 0.4167, 0.7142, 0.3892], ["C", "4e", 0.44, 0.5906, 0.6486], ["O", "4e", 0.0437, 0.6673, 0.9282], ["O", "4e", 0.0843, 0.7344, 0.1389], ["N", "4e", 0.301, 0.0733, 0.0794], ["N", "4e", 0.3873, 0.0123, 0.8302], ["H", "4e", 0.1342, 0.1537, 0.7932], ["H", "4e", 0.2292, 0.1741, 0.2462], ["H", "4e", 0.3242, 0.687, 0.8913], ["H", "4e", 0.3304, 0.0914, 0.5095], ["H", "4e", 0.4207, 0.7403, 0.6785]]}}, "values": {"formation_energy_eV_per_atom": -0.334, "energy_above_hull_meV_per_atom": 186, "cohesive_energy_eV_per_atom": 5.02, "band_gap_eV": 1.67, "gap_is_direct": false, "least_direct_gap_eV": 1.73, "density_g_per_cm3": 2.1, "volume_Å3_per_atom": 8.44, "magnetic_order": "ferromagnetic", "kind_of_order_is_decided_in_this_method": false, "net_moment_μB_per_formula_unit": 3.0, "covalent_groups_of_non_metals_per_formula_unit": {"C5H5N2O2": 2}, "dimensions_of_bonding": 2, "is_polar": false, "nearest_neighbours_Å": {"C–H": 1.08, "C–O": 1.26, "C–N": 1.32, "Co–O": 2.09}, "neighbours": {"Co": "4 O (2 at 2.09 and 2 at 2.18 Å) and 2 N at 2.10 Å [CoO₄N₂ octahedron, angles 84 to 96°]", "C1": "2 O at 1.26 Å (126° apart) and 1 C at 1.53 Å", "C2": "2 H at 1.09 and 1.10 Å (108° apart), 1 N at 1.45 Å and 1 C at 1.53 Å (N–C–C 115°)", "C3 and C4": "1 H at 1.08 Å, 1 C at 1.37 Å and 1 N at 1.37 to 1.38 Å (C–C–N 106 to 109°)", "C5": "1 H at 1.08 Å and 2 N at 1.32 and 1.35 Å (N–C–N 111°)", "O1 and O2": "1 C at 1.26 Å and 1 Co at 2.09 to 2.18 Å (C–O–Co 130 to 132°)", "N1": "2 C at 1.32 and 1.38 Å (106° apart) and 1 Co at 2.10 Å", "N2": "3 C (1 at 1.35, 1 at 1.37 and 1 at 1.45 Å)", "H1, H2, H3, H4 and H5": "1 C at 1.08 to 1.10 Å"}, "lowest_mixture_of_other_formulas": [{"formula": "NH4CH2O2N", "space_group": "Ibam", "share_of_atoms": 0.569, "formation_energy_eV_per_atom": -0.731, "structure_is_from": "the Materials Project"}, {"formula": "C", "share_of_atoms": 0.276}, {"formula": "C3H6N6", "space_group": "P2_1/c", "share_of_atoms": 0.086, "formation_energy_eV_per_atom": -0.23}, {"formula": "Co3O4", "space_group": "Fd-3m", "share_of_atoms": 0.06, "formation_energy_eV_per_atom": -1.409, "structure_is_from": "the Materials Project"}, {"formula": "Co", "share_of_atoms": 0.009}], "energy_above_that_mixture_meV_per_atom": 186}, "measured": ["Measured at 291 K: a = 8.305 Å, b = 5.035 Å, c = 14.709 Å and β = 123.08° (Zeitschrift für Kristallographie - New Crystal Structures 224, 487, 2009; COD 8102471). The relaxed volume is 5.1% smaller. In the measured cell, the relaxed fractional coordinates put every atom but H within 0.06 Å of its measured place, and every H within 0.22 Å. A measured place of H is often rough, above all where it was found with X-rays, which hardly see H and put it too near the atom that it is bonded to."], "notes_on_the_results": {"notes": ["DFT reaches this structure both by itself and after a learned potential has taken the relaxation's first steps. No distortion of lower symmetry was looked for, except any that an order of spins or orbitals brings, so the crystal may be unstable against one.", "The lowest orders that were compared lie within 1 meV per magnetic atom of each other, so in this method the crystal would order only below about 10 K, if at all, unless other pairs of spins couple more strongly.", "Its volume ends 5% smaller than in the measured structure from which it began. The calculation leaves out thermal and zero-point expansion.", "The strongest bonds, judged by their lengths, form layers, and the shortest contact between those is H–H at 2.06 Å. Between atoms other than H it is C–O at 3.39 Å.", "The magnetic order is undecided, since the lowest states are too close to rank with confidence.", "The band gap is indirect, from the zone-boundary point k = (0, 0.5, 0) to the zone-boundary point k = (0.5, 0, 0). Both edges of the gap belong to the minority spin. The least direct gap within one spin lies at Γ. Here k is in the reciprocal axes of the conventional cell."]}, "run_times": {"relaxation_and_ground_state": ["The learned potential PET-OMat, first guess at the structure, which DFT may not use (58 atoms): 21 s on 4 vCPUs (AMD EPYC).", "r²SCAN+rVV10 single point, 11 runs: from 7 s (58 atoms, 12 k-points, light settings) to 29 s (116 atoms, 6 k-points, spin-polarised, light settings) on 16 vCPUs (AMD EPYC), summing to 3.6 min.", "r²SCAN+rVV10 relaxation, 5 runs (58 atoms, spin-polarised): from 24 s (24 k-points, 2 steps) to 99 s (96 k-points, 2 steps) on 16 vCPUs (AMD EPYC), summing to 5.1 min.", "r²SCAN+rVV10 single point with band energies, 2 runs (58 atoms, 96 k-points, spin-polarised): 62 s (bands at 35 k-points) and 75 s (bands at 73 k-points) on 16 vCPUs (AMD EPYC).", "Together these used 2.9 vCPU-hours."]}}